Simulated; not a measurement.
{"formula": "MgPdIr2O6", "space_group": "Cmmm", "property": "magnetic ground state among collinear orders", "method": {"name": "r²SCAN", "program": "The DFT code, and the DFT code for spin–orbit coupling, in r²SCAN's locally collinear form", "known_error": "On oxides and halides that come out as metals without a U in our tests, it told rightly whether a magnet has a net moment or is an antiferromagnet in 25 of 44, and gave moments to 32 of 38 that have no magnetic order. Its competing phases and elements may have used any of our builds. Put on one zero, their energies agreed within 0.13 meV per atom in nine of ten, but about one magnetic run in fifty ended in another state."}, "notes": ["The moments are spins alone, and a site's is that within a sphere whose radius is about 0.4 of its atom's shortest bond. That holds only a third to three quarters of a 4d or 5d ion's spin.", "A label such as O1 counts that element's sites, in the structure's order.", "The values with spin–orbit coupling rest on a further run, with no atom moved and the spins started along c. All the others leave it out.", "Without a U, r²SCAN can turn an insulating oxide or halide with moments into a metal.", "The magnetic orders were compared without spin–orbit coupling, which is strong on Ir, and can change which is lowest.", "r²SCAN can give a metal moments that are too large, or that the real one lacks, and can choose the wrong order."], "caution": "Some of these results are doubtful; see the notes after them.", "values": {"magnetic_order": "ferromagnetic", "kind_of_order_is_decided_in_this_method": true, "net_moment_μB_per_formula_unit": 1.68, "magnetisation_T": 0.18, "site_moments_μB": {"Ir": 0.41, "O1": 0.1, "O2": 0.07}, "spin_polarisation_at_fermi_level_percent": -69, "with_spin_orbit": {"sizes_of_spin_moments_μB": {"Ir": 0.29}, "net_spin_moment_μB_per_formula_unit": 1.18}, "without_it_on_the_same_k_points": {"sizes_of_spin_moments_μB": {"Ir": 0.43}, "net_spin_moment_μB_per_formula_unit": 1.8}, "list_of_orders": [{"order": "parallel spins", "energy_meV_per_magnetic_atom": 0}, {"order": "spins opposed in none of the Ir–Ir pairs at 3.18 Å, none at 3.54 Å and all at 4.96 Å", "energy_meV_per_magnetic_atom": 11.1}, {"order": "spins opposed in all of the Ir–Ir pairs at 3.18 Å, all at 3.54 Å and none at 4.96 Å", "energy_meV_per_magnetic_atom": 25}, {"order": "spins opposed in half of the Ir–Ir pairs at 3.18 Å, none at 3.54 Å and all at 4.96 Å", "energy_meV_per_magnetic_atom": 26}]}, "structure": {"cell": {"a": 7.082, "b": 9.921, "c": 3.177}, "sites": [["Mg", "2a", 0, 0, 0], ["Pd", "2b", 0.5, 0, 0], ["Ir", "4f", 0.25, 0.25, 0.5], ["O", "4j", 0, 0.1515, 0.5], ["O", "8p", 0.2057, 0.3674, 0]], "relaxed_in": "r²SCAN", "starting_structure": "a calculated one from the Open Quantum Materials Database"}, "ground_state": {"method": "r²SCAN", "program": "The DFT code, and the DFT code for spin–orbit coupling, in r²SCAN's locally collinear form", "energy_above_hull_meV_per_atom": 91}, "notes_on_the_results": {"notes": ["By their coarse meshes of k-points, the list's energies can be several meV off.", "The polarisation is averaged over about 0.1 eV, and is negative since it favours the minority spin.", "This is the lowest state found from 11 collinear starts. The list's distances and energies, per Ir, are from rougher runs with fewer k-points, on the structure relaxed from parallel spins. With the two compared states relaxed and with the full k-points, the best other state lies 10.1 meV per Ir higher. The list leaves out further states, from +28 up.", "It isn't a half-metal: the majority spin has a gap of 1.56 eV, but the Fermi level lies 0.26 eV below it.", "Spin–orbit coupling takes the ground state's density of states at the Fermi level from 0.41 to 0.51 per eV per atom.", "The run with the coupling was started afresh, and also from larger moments. The starts ended within 0.1 meV per atom of each other, and the first is given.", "With spin–orbit coupling, Ir's spin density can point many ways within each atom, and r²SCAN has no unique form for that. The run with it takes the locally collinear form, which follows the spin's direction at each point. The gap and Ir's spin can depend strongly on that choice, and on the code. The projected form, which is the DFT code's default and takes only the spin along one axis, tends to give narrower gaps, and the multicollinear form wider ones. None is known to be the most accurate.", "The integral of the spin density's size, whatever its direction, is 1.39 μB per formula unit with the coupling and 1.90 without it."]}}